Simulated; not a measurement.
{"material": "amorphous SiO₂/largely crystalline HfO₂ with an oxide layer of 75% Al and 25% La", "family": "dipole layers between amorphous silica and largely crystalline hafnia", "design": {"dopant": "Al", "codopant": "La", "share": 25}, "added_cations_1e14_per_cm2": {"Al": 5.44, "La": 1.81}, "method": "Learned potentials made this structure. NEP89 quenched the two films, and PET-MAD relaxed them, and then, with every mass set to 25 u, melted the middle of the stack at 5000 K, held it at 3200 K for 4.5 ps, cooled it to 1400 K in 9 ps and then to 100 K, and relaxed it. r²SCAN at 500 eV (PAW, Γ point, dipole correction) then relaxed it for up to 12 steps, towards 0.12 eV/Å. Atoms tagged 0 stayed where the potentials put them, and those tagged 2 moved as one body. The undoped stacks' and crystalline oxides' values were calculated beforehand in the DFT code, with the same PAW files. A threshold shift is the vacuum step of a blank, which is the same stack with a layer of HfO₂, less this stack's.", "check_against_measurements": "This method missed its check: for six elements, differences between mean shifts were 0.32 V off, where 0.25 was allowed and predicting no change gives 0.44. That supports a large change's direction, and not its size. The other quantities are unchecked. Measured with Al alone, in other stacks: +40 mV for each 10¹⁴/cm² (Suarez-Segovia et al., IEEE Electron Device Letters), and +0.12 V for 0.56 nm of its oxide (Zheng et al., IEEE Transactions on Electron Devices, 2022).", "limits": "There is no silicon channel, gate metal or fixed charge, and the layer was put at the interface by hand. The potentials have no explicit long-range electrostatics. PET-MAD's energies favour large dipoles more than r²SCAN's do, so it probably exaggerates differences between layers. The slab's free faces can set its gap. The melt's height is fixed by an assumed volume for each oxide, which the added thickness mostly repeats.", "note": "This is one small glass. Its step scatters from glass to glass by 0.6 to 1.2 V, depending on the layer, so only the mean of many is a prediction. A state's shares are as the DFT code divides it among the atoms, and another division would give other shares.", "zero_of_the_shifts": "The blank only adds HfO₂ to HfO₂, which should shift nothing, yet its vacuum step lies 0.26 ± 0.05 V from that of the stack with no layer, for an unknown cause. So the zero of these shifts is unsure by about that much, and those from the blank were mostly more negative than the measured ones. This layer's mean shift is negative from the blank and positive from the stack with no layer, so the calculation doesn't show which way it moves a threshold.", "threshold_shift_of_all_cells_V": {"mean": -0.22, "standard_error": 0.081, "cells": 126, "mean_from_the_stack_with_no_layer": 0.052}, "r2SCAN": {"vacuum_step_hafnia_less_silica_eV": -0.88, "slab_gap_eV": 4.366, "highest_filled_state_shares": {"O": 0.94, "Si": 0.0, "Hf": 0.02, "Al": 0.03, "La": 0.01}, "lowest_empty_state_shares": {"O": 0.4, "Si": 0.0, "Hf": 0.59, "Al": 0.0, "La": 0.01}, "threshold_shift_V": 0.084, "largest_force_left_eV_per_angstrom": 0.119, "dopants": {"Al": {"effective_coordination_number": 3.86, "oxygen_bond_angstrom": 1.765, "share_of_its_oxygens_on_Si": 0.41, "share_of_its_oxygens_on_Hf": 0.41}, "La": {"effective_coordination_number": 6.52, "oxygen_bond_angstrom": 2.498, "share_of_its_oxygens_on_Si": 0.2, "share_of_its_oxygens_on_Hf": 0.87}}, "Si_O_Si_bridges": 43, "oxygens_on_one_Si": 10, "O_O_bonds": 0}, "structure_from_the_learned_potentials": {"cell_angstrom": [10.5, 10.5, 29.0], "elements": "O Si O O Si O O O Si O O O Si Si O O Si O O Si Si Si O O O O O O O Si Si O O Si O Si Si O Si O O O O O O O Si O O Si O Si O Si O Si O O O Si O O O Si O O Si Si O O O O O O Hf O O Hf O Hf O Hf O O Hf O O O O O O Hf O O Hf Hf O O Hf O Hf O O O O O O Hf Hf Hf O Hf O Hf Hf O Hf O O O O Hf O O O Hf Hf O O Hf O O O Hf O O Hf O O O Hf O O O O O O Al O O O La Al Al O O La Al O O Al O Al O", "tags": "11101001111001111000000001101101110011010000100011111010011010010000101122212222121121212211212111112211211111222112112211221221122212111222122111111111111111111111", "positions_angstrom": [[0.496, 8.95, 12.858], [9.688, 9.85, 12.432], [5.889, 6.053, 9.349], [5.727, 4.44, 7.508], [6.118, 8.279, 11.014], [9.86, 3.636, 6.108], [4.069, 10.345, 7.847], [7.505, 7.682, 10.433], [0.841, 1.749, 11.941], [6.92, 3.878, 9.891], [5.743, 7.7, 12.45], [3.89, 1.062, 5.504], [5.192, 7.603, 6.292], [6.101, 0.937, 11.035], [7.187, 9.766, 15.79], [3.142, 5.925, 9.483], [1.536, 6.293, 9.57], [2.062, 2.992, 5.857], [9.553, 6.292, 6.266], [6.739, 4.906, 8.666], [4.602, 10.347, 6.302], [10.162, 10.208, 6.734], [0.714, 2.523, 8.044], [4.682, 3.587, 5.42], [3.867, 2.398, 7.763], [8.589, 9.796, 13.627], [2.232, 1.136, 12.485], [0.279, 1.008, 5.937], [8.933, 2.268, 9.433], [8.512, 8.655, 9.616], [3.622, 2.554, 6.143], [0.702, 5.216, 10.51], [4.83, 1.044, 12.066], [8.522, 0.03, 15.137], [6.201, 0.14, 6.469], [4.479, 6.776, 9.136], [10.496, 4.59, 11.849], [0.753, 1.499, 10.359], [4.22, 1.172, 8.789], [3.234, 0.795, 10.042], [7.399, 4.626, 5.532], [4.439, 8.884, 5.594], [8.222, 4.952, 7.979], [5.248, 6.187, 5.498], [5.652, 1.377, 9.519], [1.017, 6.368, 7.974], [5.783, 4.693, 5.915], [9.318, 7.638, 8.602], [5.389, 2.519, 17.97], [0.069, 5.302, 14.819], [3.228, 9.327, 11.992], [3.392, 0.444, 11.62], [10.103, 0.93, 12.535], [8.778, 4.847, 6.432], [6.442, 9.875, 11.085], [7.301, 9.563, 6.972], [8.658, 9.953, 6.193], [0.863, 3.304, 12.325], [0.006, 6.587, 15.801], [10.303, 7.266, 7.358], [7.327, 1.887, 11.478], [10.142, 0.188, 8.288], [4.367, 7.405, 7.663], [8.083, 3.027, 10.587], [7.586, 9.566, 8.574], [0.325, 8.695, 6.704], [10.347, 1.604, 9.056], [0.586, 2.57, 6.429], [9.022, 4.011, 11.47], [6.732, 8.081, 6.569], [9.288, 9.462, 10.854], [1.436, 7.664, 10.41], [8.736, 9.441, 21.566], [5.236, 6.718, 21.765], [1.737, 8.193, 23.15], [6.924, 5.264, 19.748], [3.478, 1.797, 23.574], [10.483, 0.356, 22.044], [5.229, 4.189, 21.568], [10.483, 5.605, 22.051], [4.9, 5.188, 17.695], [5.238, 8.192, 23.155], [3.508, 8.033, 19.547], [8.929, 7.847, 17.783], [6.984, 0.354, 22.052], [1.625, 7.861, 17.872], [6.982, 1.794, 23.58], [6.918, 0.062, 20.0], [10.486, 9.488, 23.518], [1.734, 6.718, 21.763], [0.052, 5.33, 19.875], [8.753, 3.972, 19.441], [1.733, 1.469, 21.758], [8.664, 0.094, 18.17], [8.73, 2.941, 23.155], [1.717, 9.214, 19.475], [0.036, 0.088, 19.914], [6.837, 4.102, 16.124], [7.036, 1.355, 18.444], [2.953, 7.018, 16.017], [1.73, 2.94, 23.152], [6.989, 9.488, 23.528], [1.544, 10.489, 17.876], [8.672, 2.57, 17.679], [3.486, 7.048, 23.574], [3.476, 0.104, 19.769], [3.464, 5.343, 19.866], [5.198, 3.996, 19.443], [10.398, 1.197, 18.172], [3.403, 6.672, 17.985], [10.482, 1.793, 23.576], [3.484, 5.605, 22.049], [8.735, 6.719, 21.764], [3.563, 1.419, 17.864], [1.689, 3.909, 19.483], [8.733, 1.471, 21.762], [10.451, 6.617, 18.105], [8.978, 5.193, 17.883], [3.488, 9.49, 23.526], [10.487, 7.046, 23.579], [3.372, 2.82, 19.461], [8.704, 9.049, 19.462], [5.241, 9.439, 21.569], [5.234, 1.467, 21.766], [1.46, 2.537, 17.525], [8.737, 8.192, 23.152], [6.983, 5.604, 22.053], [7.077, 2.783, 19.809], [1.816, 5.11, 17.763], [3.483, 0.355, 22.048], [6.974, 4.236, 23.529], [1.74, 9.44, 21.565], [4.301, 8.903, 14.561], [5.23, 2.942, 23.154], [5.42, 0.076, 17.964], [10.485, 8.017, 19.732], [5.228, 9.17, 19.473], [8.724, 4.191, 21.571], [6.988, 7.044, 23.58], [1.73, 4.189, 21.569], [5.239, 9.522, 16.123], [10.476, 4.236, 23.525], [3.479, 4.24, 23.526], [4.525, 5.111, 14.793], [3.536, 0.141, 16.284], [6.916, 8.061, 19.455], [10.01, 10.373, 15.858], [2.064, 3.828, 16.466], [10.448, 5.57, 13.169], [3.632, 3.074, 16.364], [10.455, 2.743, 19.583], [7.079, 6.46, 17.538], [3.071, 5.974, 14.627], [1.782, 8.139, 12.02], [5.052, 8.022, 17.48], [4.76, 8.059, 10.112], [1.574, 9.121, 15.771], [5.078, 4.143, 16.126], [2.788, 7.076, 13.156], [1.687, 4.754, 14.966], [8.312, 3.17, 15.944], [9.669, 4.062, 15.283], [4.226, 8.184, 13.045], [8.104, 1.6, 15.195]]}, "structure_after_r2SCAN": {"cell_angstrom": [10.5, 10.5, 29.0], "elements": "O Si O O Si O O O Si O O O Si Si O O Si O O Si Si Si O O O O O O O Si Si O O Si O Si Si O Si O O O O O O O Si O O Si O Si O Si O Si O O O Si O O O Si O O Si Si O O O O O O Hf O O Hf O Hf O Hf O O Hf O O O O O O Hf O O Hf Hf O O Hf O Hf O O O O O O Hf Hf Hf O Hf O Hf Hf O Hf O O O O Hf O O O Hf Hf O O Hf O O O Hf O O Hf O O O Hf O O O O O O Al O O O La Al Al O O La Al O O Al O Al O", "tags": "11101001111001111000000001101101110011010000100011111010011010010000101122212222121121212211212111112211211111222112112211221221122212111222122111111111111111111111", "positions_angstrom": [[0.416, 9.033, 12.794], [9.612, 9.935, 12.345], [5.898, 6.061, 9.347], [5.727, 4.44, 7.508], [6.136, 8.276, 11.031], [9.86, 3.636, 6.108], [4.069, 10.345, 7.847], [7.53, 7.685, 10.458], [0.809, 1.826, 11.944], [6.855, 3.821, 9.839], [5.681, 7.732, 12.459], [3.89, 1.062, 5.504], [5.192, 7.603, 6.292], [6.08, 0.909, 11.036], [6.858, 9.967, 15.447], [3.133, 5.964, 9.51], [1.522, 6.307, 9.535], [2.062, 2.992, 5.857], [9.553, 6.292, 6.266], [6.739, 4.906, 8.666], [4.602, 10.347, 6.302], [10.162, 10.208, 6.734], [0.714, 2.523, 8.044], [4.682, 3.587, 5.42], [3.867, 2.398, 7.763], [8.434, 9.863, 13.441], [2.208, 1.222, 12.485], [0.279, 1.008, 5.937], [8.894, 2.216, 9.378], [8.509, 8.658, 9.598], [3.622, 2.554, 6.143], [0.688, 5.196, 10.396], [4.791, 1.008, 12.04], [8.224, 0.223, 14.869], [6.201, 0.14, 6.469], [4.479, 6.776, 9.136], [10.409, 4.63, 11.702], [0.725, 1.526, 10.371], [4.22, 1.172, 8.789], [3.183, 0.921, 10.01], [7.399, 4.626, 5.532], [4.439, 8.884, 5.594], [8.222, 4.952, 7.979], [5.248, 6.187, 5.498], [5.653, 1.322, 9.511], [1.017, 6.368, 7.974], [5.783, 4.693, 5.915], [9.318, 7.638, 8.602], [5.012, 2.695, 17.56], [-0.247, 5.456, 14.517], [3.095, 9.382, 11.777], [3.324, 0.507, 11.57], [10.071, 0.996, 12.529], [8.778, 4.847, 6.432], [6.464, 9.863, 11.091], [7.301, 9.563, 6.972], [8.658, 9.953, 6.193], [0.782, 3.389, 12.287], [-0.341, 6.745, 15.47], [10.303, 7.266, 7.358], [7.305, 1.867, 11.458], [10.142, 0.188, 8.288], [4.367, 7.405, 7.663], [8.03, 2.978, 10.517], [7.586, 9.566, 8.574], [0.325, 8.695, 6.704], [10.347, 1.604, 9.056], [0.586, 2.57, 6.429], [8.97, 4.003, 11.325], [6.732, 8.081, 6.569], [9.287, 9.532, 10.774], [1.296, 7.717, 10.261], [8.341, 9.598, 21.141], [4.842, 6.875, 21.34], [1.343, 8.349, 22.726], [6.526, 5.418, 19.312], [3.084, 1.953, 23.15], [10.088, 0.513, 21.62], [4.835, 4.346, 21.144], [10.089, 5.762, 21.627], [4.514, 5.336, 17.283], [4.844, 8.348, 22.73], [3.125, 8.19, 19.163], [8.54, 8.004, 17.369], [6.59, 0.511, 21.627], [1.257, 7.997, 17.488], [6.588, 1.951, 23.155], [6.507, 0.216, 19.588], [10.092, 9.644, 23.093], [1.34, 6.874, 21.338], [-0.34, 5.476, 19.461], [8.373, 4.113, 19.018], [1.338, 1.625, 21.334], [8.244, 0.244, 17.785], [8.336, 3.098, 22.731], [1.329, 9.354, 19.074], [-0.345, 0.229, 19.467], [6.489, 4.26, 15.744], [6.647, 1.524, 18.053], [2.596, 7.122, 15.642], [1.336, 3.097, 22.727], [6.595, 9.644, 23.103], [1.241, 10.632, 17.476], [8.279, 2.717, 17.266], [3.091, 7.205, 23.15], [3.105, 0.265, 19.373], [3.092, 5.506, 19.454], [4.808, 4.154, 19.031], [10.019, 1.286, 17.686], [3.021, 6.808, 17.621], [10.088, 1.95, 23.151], [3.09, 5.762, 21.625], [8.341, 6.875, 21.339], [3.169, 1.561, 17.47], [1.264, 4.03, 19.081], [8.339, 1.628, 21.338], [10.06, 6.771, 17.702], [8.598, 5.343, 17.466], [3.094, 9.647, 23.101], [10.093, 7.202, 23.154], [2.974, 2.982, 19.031], [8.309, 9.196, 19.051], [4.847, 9.595, 21.145], [4.84, 1.624, 21.341], [1.068, 2.652, 17.092], [8.343, 8.348, 22.728], [6.589, 5.76, 21.628], [6.695, 2.936, 19.416], [1.439, 5.234, 17.381], [3.089, 0.511, 21.624], [6.579, 4.393, 23.104], [1.346, 9.596, 21.14], [3.919, 8.991, 14.276], [4.836, 3.099, 22.729], [5.024, 0.256, 17.566], [10.095, 8.164, 19.326], [4.835, 9.33, 19.069], [8.33, 4.347, 21.146], [6.593, 7.201, 23.155], [1.336, 4.346, 21.144], [4.909, 9.709, 15.76], [10.081, 4.393, 23.101], [3.085, 4.396, 23.102], [4.228, 5.226, 14.411], [3.201, 0.331, 15.842], [6.518, 8.216, 19.034], [9.69, 10.677, 15.655], [1.71, 3.951, 16.107], [10.22, 5.743, 12.877], [3.267, 3.21, 15.967], [10.056, 2.88, 19.136], [6.682, 6.613, 17.135], [2.76, 6.046, 14.294], [1.64, 8.245, 11.836], [4.658, 8.198, 17.081], [4.782, 8.058, 10.113], [1.347, 9.271, 15.403], [4.733, 4.253, 15.755], [2.621, 7.089, 12.81], [1.353, 4.893, 14.643], [7.956, 3.337, 15.556], [9.337, 4.211, 14.915], [4.07, 8.165, 12.818], [7.779, 1.777, 14.765]]}, "run_times": ["melt and quench of 2 cells with the learned potential PET-MAD, 64 runs (164 atoms): 3,128 to 5,920 s each on 4 vCPUs (AMD EPYC).", "r²SCAN relaxation, 128 runs (164 atoms): 128 to 1,549 s each on 16 vCPUs (AMD EPYC, Intel Xeon).", "HSE06 single point, 4 runs (164 atoms): 584 to 747 s each on 16 vCPUs (Intel Xeon)."]}